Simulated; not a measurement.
{"formula": "BiTeO4", "space_group": "C2", "property": "orbital make-up of the electronic states", "method": {"name": "r²SCAN, with Löwdin's projections of the states", "program": "our DFT code", "known_error": "In our tests on 61 crystals, our DFT code and VASP agreed within 0.05 eV on a centre and 1 point on a share nine times in ten, but another choice of orbitals often changes a share by 10 to 60% of itself, and typically moves a centre by 0.1 eV, or by 0.3 for an early metal's d and 0.7 for a metal's p."}, "notes": ["Our DFT code projects the states on free atoms' orbitals, made orthogonal by Löwdin's method, and our own script averages over energy, so counts and shares are approximate.", "A shell's centre is the mean energy of the middle 80% of its filled states, over all its element's atoms, and its marks are the means around their 10% and 90% points. Its count includes its share of the bonds, so a formally empty shell has one too.", "What a shell has below the lowest energy that is counted, as in the 2s bands of N, O and F, is left out, so its count can be short.", "Energies are from the valence-band top, and states are counted down to −12 eV, or −17 for Bi 6s and Te 5s. A shell may have gaps between its marks, so its centre is a mean and needn't be a level. Weight in a distant band can pull a mark far out, and the centre too.", "The shares of the highest filled and the lowest empty state are means over any states that are degenerate with them. Those within 0.3 eV can differ, since a flatter band nearby can outweigh that state.", "The rest of the states lies in shells that aren't named, such as most elements' outer s, or in no orbital, as between the atoms.", "These states are calculated without spin–orbit coupling, which would split Bi 6p and Te 5p.", "The remaining notes are on the crystal's structure and ground state.", "With spin–orbit coupling a gap in r²SCAN is usually too narrow, so it needn't be nearer the real one than the gap without."], "values": {"filled_shells": {"Bi 6s": {"electrons_per_atom": 1.8, "centre_eV": -7.86, "lower_mark_eV": -10.5, "upper_mark_eV": -0.6}, "Bi 6p": {"electrons_per_atom": 1.3, "centre_eV": -3.77, "lower_mark_eV": -6.2, "upper_mark_eV": -1.5}, "Te 5s": {"electrons_per_atom": 1.1, "centre_eV": -8.97, "lower_mark_eV": -10.9, "upper_mark_eV": -2.0}, "Te 5p": {"electrons_per_atom": 1.6, "centre_eV": -4.8, "lower_mark_eV": -6.8, "upper_mark_eV": -1.7}, "O 2p": {"electrons_per_atom": 5.0, "centre_eV": -2.6, "lower_mark_eV": -6.5, "upper_mark_eV": -0.7}}, "shares_within_0.3_eV_of_the_valence_band_top_percent": {"O 2p": 76, "Bi 6s": 14, "Bi 6p": 3, "Te 5p": 2, "Te 5s": 1, "the rest": 3}, "shares_within_0.3_eV_of_the_conduction_band_bottom_percent": {"O 2p": 29, "Te 5p": 19, "Te 5s": 19, "Bi 6p": 17, "Bi 6s": 1, "the rest": 15}, "shares_of_the_highest_filled_state_percent": {"O 2p": 73, "Bi 6s": 11, "Bi 6p": 5, "Te 5p": 4, "Te 5s": 3, "the rest": 2}, "shares_of_the_lowest_empty_state_percent": {"O 2p": 29, "Te 5s": 22, "Bi 6p": 20, "Te 5p": 13, "Bi 6s": 1, "the rest": 16}}, "structure": {"cell": {"a": 12.788, "b": 5.608, "c": 10.306, "beta": 114.56}, "sites": [["Bi", "2a", 0, 0, 0], ["Bi", "2b", 0, 0.0673, 0.5], ["Bi", "4c", 0.2251, 0.5085, 0.0986], ["Te", "4c", -0.0006, 0.552, 0.2493], ["Te", "4c", 0.2328, 0.6301, 0.6354], ["O", "4c", 0.0685, 0.767, 0.4058], ["O", "4c", 0.0784, 0.331, 0.9065], ["O", "4c", 0.1003, 0.6675, 0.1662], ["O", "4c", 0.0989, 0.3019, 0.3584], ["O", "4c", 0.1033, 0.7924, 0.874], ["O", "4c", 0.111, 0.4527, 0.6699], ["O", "4c", 0.1833, 0.9416, 0.6541], ["O", "4c", 0.1849, 0.148, 0.1585]], "relaxed_in": "r²SCAN", "starting_structure": "a calculated one from the Alexandria database"}, "ground_state": {"method": "r²SCAN", "program": "our DFT code", "energy_above_hull_meV_per_atom": 0, "magnetic_order": "none"}, "notes_on_the_results": {"notes": ["The remaining notes are on the crystal's structure and ground state.", "Without spin–orbit coupling, a wide gap in r²SCAN of an oxide of Bi is typically within about 10% of the measured edge of absorption."]}, "run_times": {"this_property": ["Our DFT code, r²SCAN single point with density of states (24 atoms, 5×5×5 k-mesh, 12×12×12 k-mesh for the density of states): 3.9 min on 16 vCPUs (AMD EPYC)."]}}